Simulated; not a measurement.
{"formula": "FeCr2O4", "space_group": "I4_1/amd", "property": "infrared spectrum", "method": {"name": "r²SCAN+U (U = 2.5 eV on Fe and 1 eV on Cr), from the harmonic vibrations at Γ and the Born charges, with those charges from Berry phases, and with the electronic permittivity in HSE06", "program": "dft", "known_error": "In our tests of r²SCAN on 200 measured infrared and Raman lines of 41 crystals, half of the frequencies were within 1.6% and nine in ten within 7%, soft ones worst, but no intensity was compared with a measurement; none of those tests was on a magnet."}, "notes": ["In our tests HSE06's electronic permittivity was 5% below the measured one in MnO, and 7 to 25% below PBEsol+U's in four oxides.", "By symmetry, the optical modes are 2A1g + 3B1g + B2g + 4Eg, seen in Raman spectra alone; 4A2u + 6Eu, seen in infrared spectra alone; and 2A1u + A2g + 2B1u + 4B2u, seen in neither.", "The lines are at their harmonic, transverse frequencies. Stability away from Γ wasn't calculated. Intensities are areas, averaged over directions and for a mole of the formula as it's written. A relative one has the largest as 100, and is null where symmetry forbids the line. Brackets give the direction of the field that is absorbed. Only the main shares of the kinetic energy are given. A line with no motion named may still stretch bonds.", "The remaining notes are on the crystal's structure and ground state.", "In our tests on oxides, the gap in r²SCAN with a U missed measured ones by 0.5 eV on average, and was about as often too wide as too narrow.", "r²SCAN+U can choose the wrong magnetic order, or give one to a crystal that really has none.", "With a U, an order of the d orbitals can distort a crystal far more than it really does."], "caution": "The crystal's structure or ground state is in some doubt; see the notes after the results.", "structure": {"origin_choice": 2, "cell": {"a": 5.895, "c": 8.522}, "sites": [["Fe", "4a", 0, 0.75, 0.125], ["Cr", "8d", 0, 0, 0.5], ["O", "16h", 0, 0.0228, 0.2658]], "relaxed_in": "r²SCAN+U (U = 2.5 eV on Fe and 1 eV on Cr)", "starting_structure": "a measured one from the Crystallography Open Database"}, "values": {"infrared_active_lines": 10, "strongest_line_cm-1": 457, "its_intensity_km_per_mol": 2388, "total_intensity_km_per_mol": 5722, "highest_polar_longitudinal_frequency_cm-1": 708, "lines": [{"frequency_cm-1": 152, "symmetry": "Eu (⊥ c)", "relative_intensity": 19, "raman_active": false, "kinetic_energy": "Fe 65%, Cr 19%, O 16%"}, {"frequency_cm-1": 162, "symmetry": "Eg", "relative_intensity": null, "raman_active": true, "kinetic_energy": "Fe 97%"}, {"frequency_cm-1": 197, "symmetry": "Eu (⊥ c)", "relative_intensity": 0, "raman_active": false, "kinetic_energy": "Cr 77%, O 23%"}, {"frequency_cm-1": 205, "symmetry": "B1u", "relative_intensity": null, "raman_active": false, "kinetic_energy": "Cr 81%, O 19%"}, {"frequency_cm-1": 207, "symmetry": "B1g", "relative_intensity": null, "raman_active": true, "kinetic_energy": "Fe 91%"}, {"frequency_cm-1": 222, "symmetry": "A2u (∥ c)", "relative_intensity": 1, "raman_active": false, "kinetic_energy": "Fe 58%, Cr 27%"}, {"frequency_cm-1": 319, "symmetry": "A1u", "relative_intensity": null, "raman_active": false, "kinetic_energy": "Cr 98%"}, {"frequency_cm-1": 327, "symmetry": "B2u", "relative_intensity": null, "raman_active": false, "kinetic_energy": "Cr 99%"}, {"frequency_cm-1": 380, "symmetry": "Eu (⊥ c)", "relative_intensity": 26, "raman_active": false, "kinetic_energy": "Cr 78%"}, {"frequency_cm-1": 397, "symmetry": "A2u (∥ c)", "relative_intensity": 4, "raman_active": false, "kinetic_energy": "Cr 76%"}, {"frequency_cm-1": 419, "symmetry": "Eg", "relative_intensity": null, "raman_active": true, "kinetic_energy": "O 100%", "motion": "stretches Cr–O"}, {"frequency_cm-1": 420, "symmetry": "A2g", "relative_intensity": null, "raman_active": false, "kinetic_energy": "O 100%", "motion": "stretches Cr–O"}, {"frequency_cm-1": 438, "symmetry": "Eu (⊥ c)", "relative_intensity": 4, "raman_active": false, "kinetic_energy": "O 76%, Cr 24%", "motion": "stretches Cr–O"}, {"frequency_cm-1": 446, "symmetry": "B1u", "relative_intensity": null, "raman_active": false, "kinetic_energy": "O 81%, Cr 19%", "motion": "stretches Cr–O"}, {"frequency_cm-1": 448, "symmetry": "A1g", "relative_intensity": null, "raman_active": true, "kinetic_energy": "O 100%", "motion": "stretches Cr–O"}, {"frequency_cm-1": 448, "symmetry": "B2g", "relative_intensity": null, "raman_active": true, "kinetic_energy": "O 100%", "motion": "stretches Cr–O"}, {"frequency_cm-1": 457, "symmetry": "Eu (⊥ c)", "relative_intensity": 100, "raman_active": false, "kinetic_energy": "O 62%, Cr 37%", "motion": "stretches Cr–O"}, {"frequency_cm-1": 458, "symmetry": "A2u (∥ c)", "relative_intensity": 43, "raman_active": false, "kinetic_energy": "O 68%, Cr 32%", "motion": "stretches Cr–O"}, {"frequency_cm-1": 472, "symmetry": "Eg", "relative_intensity": null, "raman_active": true, "kinetic_energy": "O 98%"}, {"frequency_cm-1": 475, "symmetry": "B2u", "relative_intensity": null, "raman_active": false, "kinetic_energy": "O 94%", "motion": "stretches Cr–O"}, {"frequency_cm-1": 476, "symmetry": "A1u", "relative_intensity": null, "raman_active": false, "kinetic_energy": "O 98%", "motion": "stretches Cr–O"}, {"frequency_cm-1": 495, "symmetry": "B2u", "relative_intensity": null, "raman_active": false, "kinetic_energy": "Cr 93%"}, {"frequency_cm-1": 518, "symmetry": "B1g", "relative_intensity": null, "raman_active": true, "kinetic_energy": "O 94%"}, {"frequency_cm-1": 569, "symmetry": "Eu (⊥ c)", "relative_intensity": 26, "raman_active": false, "kinetic_energy": "O 80%, Cr 19%", "motion": "stretches Cr–O and Fe–O"}, {"frequency_cm-1": 592, "symmetry": "B1g", "relative_intensity": null, "raman_active": true, "kinetic_energy": "O 97%"}, {"frequency_cm-1": 593, "symmetry": "Eg", "relative_intensity": null, "raman_active": true, "kinetic_energy": "O 99%"}, {"frequency_cm-1": 595, "symmetry": "A2u (∥ c)", "relative_intensity": 17, "raman_active": false, "kinetic_energy": "O 80%, Cr 18%", "motion": "stretches Cr–O and Fe–O"}, {"frequency_cm-1": 643, "symmetry": "B2u", "relative_intensity": null, "raman_active": false, "kinetic_energy": "O 98%", "motion": "stretches Cr–O and Fe–O"}, {"frequency_cm-1": 680, "symmetry": "A1g", "relative_intensity": null, "raman_active": true, "kinetic_energy": "O 100%", "motion": "stretches Fe–O and Cr–O"}]}, "measured": ["The measured highest Raman-active phonon that isn't an LO mode is 674 cm⁻¹, the A1g mode, at room temperature, by Raman spectroscopy, on a single crystal (D’Ippolito et al., Journal of Raman Spectroscopy, 2015).", "A measured frequency includes anharmonicity, which a harmonic one leaves out, and a mode that the measurement doesn't see can lie higher."], "ground_state": {"method": "r²SCAN+U", "program": "dft", "energy_above_hull_meV_per_atom": 0, "magnetic_order": "ferrimagnetic"}, "notes_on_the_results": {"notes": ["The Born charges, as means over directions and each element's atoms, are 2.85 for Fe, 3.25 for Cr and −2.34 for O.", "The remaining notes are on the crystal's structure and ground state.", "The crystal's relaxation began in space group Fd-3m with 14 atoms in the primitive cell, and didn't keep that symmetry.", "Learned potentials relaxed some other structures of this formula and put them higher, and DFT didn't calculate them, so one may still be lower.", "The lowest calculated mixture of competing phases rests on the fitted energy of Fe, with which that metal's compounds are usually off by 0.1 eV for each of its atoms, and seldom by over 0.3. Alloys and other metal-rich compounds of Fe are left out in r²SCAN+U, and one of them might lower the mixture."]}, "run_times": {"this_property": ["r²SCAN+U finite-difference Γ-point phonons with their ground state (14 atoms, 5×5×5 k-mesh, spin-polarised): 2.5 min on 16 vCPUs (AMD EPYC).", "r²SCAN+U single point with Berry-phase polarisation, 6 runs (14 atoms, 5×5×5 k-mesh, spin-polarised): 38 to 93 s each on 4 vCPUs (AMD EPYC), summing to 7.8 min.", "r²SCAN+U single point with Berry-phase polarisation, 3 runs (14 atoms, 5×5×5 k-mesh, spin-polarised): 46 to 67 s each on 16 vCPUs (AMD EPYC), summing to 2.7 min.", "HSE06 single point (14 atoms, 3×3×3 k-mesh, spin-polarised): 69 s on 16 vCPUs (AMD EPYC).", "HSE06 DFPT permittivity and Born charges with their ground state (14 atoms, 3×3×3 k-mesh, spin-polarised): 4.8 min on 16 vCPUs (AMD EPYC).", "Together these used 3.5 vCPU-hours."]}}